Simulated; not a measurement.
{"formula": "La2Pt2Ga", "space_group": "C2/c", "property": "orbital make-up of the electronic states", "method": {"name": "r²SCAN, with Löwdin's projections of the states", "program": "our DFT code", "known_error": "In our tests on 61 crystals, our DFT code and VASP agreed within 0.05 eV on a centre and 1 point on a share nine times in ten, but another choice of orbitals often changes a share by 10 to 60% of itself, and typically moves a centre by 0.1 eV, or by 0.3 for an early metal's d and 0.7 for a metal's p."}, "notes": ["Our DFT code projects the states on free atoms' orbitals, made orthogonal by Löwdin's method, and our own script averages over energy, so counts and shares are approximate.", "A shell's centre is the mean energy of the middle 80% of its filled states, over all its element's atoms, and its marks are the means around their 10% and 90% points. Its count includes its share of the bonds, so a formally empty shell has one too.", "Energies are from the Fermi level, and states are counted down to −12 eV, or −17 for La 5d, Ga 4s and Ga 4p. A shell may have gaps between its marks, so its centre is a mean and needn't be a level. Weight in a distant band can pull a mark far out, and the centre too.", "Densities of states are of both spins, and are converged to about 5%, except beside narrow peaks and in dips. Those at the Fermi level are averaged over about 0.1 eV, so beside a steep edge they take in its tail.", "The rest of the states lies in shells that aren't named, such as most elements' outer s, or in no orbital, as between the atoms. Most metals' empty p shells aren't projected on, so their neighbours' counts and shares take in part of that weight.", "The d shell of La is wide enough to take in part of the neighbours' states, so its weight in the filled states and at the Fermi level can be too high.", "The f shell of La is empty in the free atom, so its count is mixed in from other states, and its weight in the filled states and at the Fermi level depends much on the projection.", "These states are calculated without spin–orbit coupling, which would split Pt 5d."], "structure": {"cell": {"a": 9.959, "b": 5.753, "c": 8.25, "beta": 105.05}, "sites": [["La", "8f", 0.1501, 0.1442, 0.1516], ["Pt", "8f", 0.13, 0.3708, 0.5001], ["Ga", "4e", 0, 0.6542, 0.25]], "relaxed_in": "r²SCAN", "starting_structure": "a calculated one from the Alexandria database"}, "values": {"filled_shells": {"La 5d": {"electrons_per_atom": 2.1, "centre_eV": -2.68, "lower_mark_eV": -5.7, "upper_mark_eV": -0.3}, "La 4f": {"electrons_per_atom": 0.2, "centre_eV": -2.32, "lower_mark_eV": -4.5, "upper_mark_eV": -0.2}, "Pt 5d": {"electrons_per_atom": 8.9, "centre_eV": -3.65, "lower_mark_eV": -4.8, "upper_mark_eV": -2.3}, "Ga 4s": {"electrons_per_atom": 1.2, "centre_eV": -6.55, "lower_mark_eV": -7.9, "upper_mark_eV": -2.0}, "Ga 4p": {"electrons_per_atom": 2.2, "centre_eV": -2.5, "lower_mark_eV": -5.2, "upper_mark_eV": -0.4}}, "states_at_the_fermi_level_per_eV_per_atom": 0.59, "mean_states_per_eV_per_atom_in_ranges_from_the_fermi_level": {"−1.5 to 0 eV": 0.53, "−0.3 to 0 eV": 0.56, "0 to 0.3 eV": 0.59, "0 to 1.5 eV": 0.88}, "shares_at_the_fermi_level_percent": {"La 5d": 52, "Ga 4p": 18, "Pt 5d": 13, "La 4f": 6, "Ga 4s": 1, "the rest": 10}, "states_at_the_fermi_level_per_eV_per_atom_of_its_element": {"La 5d": 0.77, "La 4f": 0.092, "Pt 5d": 0.19, "Ga 4s": 0.037, "Ga 4p": 0.52}}, "ground_state": {"method": "r²SCAN", "program": "our DFT code", "energy_above_hull_meV_per_atom": 62, "magnetic_order": "none"}, "notes_on_the_results": {"notes": ["Within 1.5 eV of the Fermi level the density of states, per eV and atom and averaged over about 0.1 eV, is highest (1.20) at +0.60 eV. Within 1.5 eV of the Fermi level it is lowest (0.35) at the lower end of that range."]}, "run_times": {"this_property": ["Our DFT code, r²SCAN single point with density of states (10 atoms, 245 k-points, 1,521-point k-mesh for the density of states): 2.2 min on 16 vCPUs (Intel Xeon)."]}}